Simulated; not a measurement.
{"formula": "Sb2Se3", "space_group": "C2/m", "property": "point defect", "of": {"defect": "interstitial H"}, "method": {"name": "r²SCAN+rVV10 supercell at one k-point, searched from several starting structures in PBEsol, corrected for its size, and set against HSE06's band edges", "program": "VASP 6.6.1, with our DFT code for the band edges and the permittivity, and pydefect 0.10.1 for the correction", "known_error": "Hydrogen's levels were 0.07 eV from measured ones on average in eight semiconductors; formation energies were 0.5 eV off for Schottky and Frenkel pairs, nearly all in halides, and a like calculation of neutral oxygen vacancies was 0.8 eV off."}, "notes": ["Charges from +1 to −1 were calculated, in a supercell of 50 atoms whose images lie 9.9 Å apart. There, at one mean-value k-point, away from Γ, VASP relaxed twelve defect structures with PBEsol, and then, with r²SCAN+rVV10, the best at each charge that the defect held. A relaxation stops, often at its first step in the second functional, once it is predicted to gain under 4 meV more in the first or 8 meV in the second, and that gain is counted. One that runs out of steps may have up to 50 meV left. The size correction (after Kumagai and Oba) uses a static permittivity of 19 to 121 by axis.", "H₂ is taken as no richer than at 1000 K and 1 bar, and all else is at 0 K.", "Only its likeliest places were calculated, so a lower one may have been missed. Only the nearest neighbours are listed, so longer bonds may be left out.", "The remaining notes are on the crystal's structure and ground state.", "Without spin–orbit coupling, a narrow gap in r²SCAN+rVV10 of a compound of Sb, Te, Hg or Tl can be too wide as well as too narrow."], "caution": "The crystal's structure or ground state is in some doubt; see the notes after the results.", "structure": {"cell": {"a": 14.096, "b": 4, "c": 9.913, "beta": 96.68}, "sites": [["Sb", "4i", 0.1142, 0, 0.4524], ["Sb", "4i", 0.3044, 0, 0.8632], ["Se", "4i", 0.1245, 0, 0.9616], ["Se", "4i", 0.2761, 0, 0.3452], ["Se", "4i", 0.4689, 0, 0.7088]], "relaxed_in": "r²SCAN+rVV10", "starting_structure": "a guess, made by putting other elements into another crystal's structure, and relaxing or resizing it with learned potentials"}, "values": {"host_band_gap_eV": 0.83, "stable_charges": [1, -1], "transition_levels": [{"charges": "+1/-1", "above_valence_band_eV": 0.56, "below_conduction_band_eV": 0.28}], "formation_energy_with_fermi_level_at_valence_band_top_eV": {"+1": 0.85, "-1": 1.96}, "formation_energy_with_fermi_level_in_mid_gap_eV": 1.27, "growth_for_these_energies": {"favours_the_defect": "most", "chemical_potentials_from_elements_at_0_K_eV": {"H": -0.71}, "in_equilibrium_with": ["H₂ gas at 1000 K and 1 bar"]}}, "ground_state": {"method": "r²SCAN+rVV10", "program": "our DFT code", "energy_above_hull_meV_per_atom": 16, "magnetic_order": "none"}, "notes_on_the_results": {"notes": ["Aligned by the mean electrostatic potential, HSE06's valence-band top lies 0.13 eV below r²SCAN+rVV10's, and its conduction-band bottom 0.11 eV above r²SCAN+rVV10's, whose gap is 0.59 eV with the supercell's settings. These values leave out spin–orbit coupling, which narrows the ground state's gap by 0.07 eV. Unless it is said below, a deep level stays put while those edges move, so its depth changes by that edge's shift.", "The level (+1/−1) takes more than one electron at once (negative U), and there the charge 0 lies 0.28 eV higher by a hydrogen-like estimate.", "At a charge of +1, it has 1 Se at 1.48 Å. At a charge of −1, it has 1 Sb at 1.73 Å, and one Sb atom has moved 1.0 Å towards it.", "The remaining notes are on the crystal's structure and ground state.", "The crystal lies 16 meV per atom above another structure of this formula, a measured one (COD 1537807) in space group Pnma, whose strongest bonds, judged by their lengths, form chains."]}, "run_times": {"this_property": ["Our DFT code, r²SCAN single point, 2 runs (10 atoms): 9 s (40 k-points) and 14 s (144 k-points) on 4 vCPUs (AMD EPYC).", "Our DFT code, r²SCAN single point with band energies (10 atoms, 96 k-points, bands at 141 k-points): 16 s on 16 vCPUs (AMD EPYC).", "Our DFT code, r²SCAN single point with band energies, 4 runs (10 atoms): from 12 s (96 k-points, bands at 10 k-points) to 18 s (96 k-points, bands at 39 k-points) on 4 vCPUs (AMD EPYC), summing to 61 s.", "Our DFT code, HSE06 single point with band energies (10 atoms, 60 k-points, bands at 7 k-points): 3.3 min on 16 vCPUs (AMD EPYC).", "Our DFT code, r²SCAN DFPT Γ-point phonons, permittivity and Born charges with their ground state (10 atoms, 144 k-points, further k-points of its own for the field's response): 2.8 min on 16 vCPUs (AMD EPYC).", "pydefect, finite-size charge corrections, 12 runs: 2 to 4 s each on 4 vCPUs (Intel Xeon), summing to 42 s.", "Its runs, timed or not, include those on the perfect crystal, and any on an element, but not those behind its hull of competing phases."]}}